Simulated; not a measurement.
{"material": "amorphous Y₂O₃ on Ge", "family": "amorphous insulators on silicon, germanium and other cubic channels", "design": {"channel": "Ge", "host": "Y", "guest": null, "share": 0.3, "nitrogen": 0}, "what": "one periodic stack of amorphous Y₂O₃ and Ge(001), with two interfaces", "formula": "Y48Ge88O88", "method": "A stack is periodic, with two abrupt interfaces on Ge(001), and has no native oxide, interlayer, hydrogen or fixed charge. The insulator has just enough extra anions to take the electrons of the faces' cut bonds. The insulator was melted and quenched between the faces by the learned potential PET-MAD, with every mass set to 25 u, under restraints that keep the channel whole, its back bonds free of anions, the anions apart and the film unpolarised. Then r²SCAN relaxed it for up to about eight steps at one k-point, with the channel's inner planes held, and lined up the two sides by the potentials at their atoms. The insulator's edges are medians over 6 cells of the glass alone, which PET-MAD quenched and r²SCAN relaxed. They are from PBE0 with 1/ε∞ of exact exchange, in one snapshot of PET-MAD's zero-point and 300 K vibrations. The channel's edges are HSE06's at r²SCAN's lattice, with the valence edge raised as spin–orbit coupling raises r²SCAN's. The code is our DFT code, but for the channel's lattice and spin–orbit shift and the glass's ε∞, which are VASP's.", "check_against_measurements": {"summary": "This method failed its check, against internal photoemission from one group on 12 channels and photoemission from seven groups on silicon. Between channels, a change in the insulator's conduction edge over the channel's valence edge was 0.68 eV off (root mean square), where 0.5 was allowed and predicting no change gives 0.70. A change of insulator was 0.69 eV off for electrons, against 0.64, and 0.87 for holes, against 0.92. Without silica, both were about twice as far off as predicting no change. Against internal photoemission, the conduction edges of insulators other than silica lay 0.5 eV too low on silicon, on average, and 0.5 eV too high on germanium. Barriers for holes were 0.7 eV too high on average, and Al₂O₃'s and HfO₂'s on silicon 0.9 to 2.3 eV too high. Nine of the alloy channels weren't compared, SiGe among them. The channel's gap, which the barrier for electrons subtracts, is unchecked, as are the density, the permittivity and the bonds.", "properties": {}}, "caveats": ["The potential feels no long-range field, and it sets where the ions near the interface end up, and so the interface's dipole. Melting eight pairs again in r²SCAN moved their mean barriers by up to 0.7 eV, and the standard errors leave that out.", "A stack has a gap if r²SCAN gives it over 0.3 eV at its one k-point. The others are averaged in, and the mean is unsound if they are the majority.", "By our own rule, a cell is partly crystallised if its cations' strongest Bragg peak is over half a perfect crystal's. Glassy ones have 0.15 to 0.4 of it, and some lie between.", "The hybrid's gaps of these glasses can miss those of real films by about 2 eV either way. Silica's is 9.9 eV against a measured 8.9 (Afanas'ev and Stesmans, 2000)."], "this_stack": {"electron_barrier_ev": 2.367, "hole_barrier_ev": 2.478, "r2scan_gap_at_one_k_point_ev": 0.756}, "mean_of_all_stacks": {"electron_barrier_ev": 2.409, "hole_barrier_ev": 2.436, "percent_with_a_gap": 90.0}, "partly_crystallised": false, "strongest_bragg_peak_of_the_cations": 0.256, "mean_atom_of_the_channel_faces": {"bonds_to_insulator_anions": 2.062, "bonds_to_insulator_cations": 0.0, "bonds_along_the_face": 0.0, "share_with_under_four_bonds": 0.0}, "largest_force_left_ev_angstrom": 0.108, "quench_ps": 13.8, "structure_from_learned_potential": {"lattice_angstrom": [[11.361, 0.0, 0.0], [0.0, 11.361, 0.0], [0.0, 0.0, 32.641]], "sites_fractional": [["Ge", 0.9883, 0.9523, 0.4324], ["Ge", 0.2699, 0.274, 0.4413], ["Ge", 0.0304, 0.5371, 0.4406], ["Ge", 0.2496, 0.7302, 0.4297], ["Ge", 0.5296, 0.0146, 0.4406], ["Ge", 0.7587, 0.2302, 0.4357], ["Ge", 0.4753, 0.4904, 0.4428], ["Ge", 0.759, 0.7671, 0.4372], ["Ge", 0.1296, 0.3819, 0.3963], ["Ge", 0.3778, 0.1263, 0.3983], ["Ge", 0.1295, 0.8603, 0.387], ["Ge", 0.3805, 0.6106, 0.3893], ["Ge", 0.6288, 0.3802, 0.3994], ["Ge", 0.8857, 0.1115, 0.3917], ["Ge", 0.6269, 0.8785, 0.392], ["Ge", 0.8766, 0.6259, 0.3952], ["Ge", 0.0045, 0.2525, 0.3511], ["Ge", 0.2536, 0.0033, 0.3505], ["Ge", 0.9951, 0.7442, 0.3469], ["Ge", 0.2471, 0.4968, 0.3474], ["Ge", 0.5033, 0.2517, 0.3524], ["Ge", 0.7514, 0.0, 0.3476], ["Ge", 0.501, 0.7498, 0.3494], ["Ge", 0.7504, 0.4998, 0.3516], ["Ge", 0.125, 0.125, 0.3045], ["Ge", 0.375, 0.375, 0.3045], ["Ge", 0.125, 0.625, 0.3045], ["Ge", 0.375, 0.875, 0.3045], ["Ge", 0.625, 0.125, 0.3045], ["Ge", 0.875, 0.375, 0.3045], ["Ge", 0.625, 0.625, 0.3045], ["Ge", 0.875, 0.875, 0.3045], ["Ge", 0.0, 0.0, 0.261], ["Ge", 0.25, 0.25, 0.261], ["Ge", 0.0, 0.5, 0.261], ["Ge", 0.25, 0.75, 0.261], ["Ge", 0.5, 0.0, 0.261], ["Ge", 0.75, 0.25, 0.261], ["Ge", 0.5, 0.5, 0.261], ["Ge", 0.75, 0.75, 0.261], ["Ge", 0.125, 0.375, 0.2175], ["Ge", 0.375, 0.125, 0.2175], ["Ge", 0.125, 0.875, 0.2175], ["Ge", 0.375, 0.625, 0.2175], ["Ge", 0.625, 0.375, 0.2175], ["Ge", 0.875, 0.125, 0.2175], ["Ge", 0.625, 0.875, 0.2175], ["Ge", 0.875, 0.625, 0.2175], ["Ge", 0.0, 0.25, 0.174], ["Ge", 0.25, 0.0, 0.174], ["Ge", 0.0, 0.75, 0.174], ["Ge", 0.25, 0.5, 0.174], ["Ge", 0.5, 0.25, 0.174], ["Ge", 0.75, 0.0, 0.174], ["Ge", 0.5, 0.75, 0.174], ["Ge", 0.75, 0.5, 0.174], ["Ge", 0.125, 0.125, 0.1305], ["Ge", 0.375, 0.375, 0.1305], ["Ge", 0.125, 0.625, 0.1305], ["Ge", 0.375, 0.875, 0.1305], ["Ge", 0.625, 0.125, 0.1305], ["Ge", 0.875, 0.375, 0.1305], ["Ge", 0.625, 0.625, 0.1305], ["Ge", 0.875, 0.875, 0.1305], ["Ge", 0.0008, 0.004, 0.0832], ["Ge", 0.2447, 0.2567, 0.0867], ["Ge", 0.0065, 0.4915, 0.0874], ["Ge", 0.2516, 0.7491, 0.0866], ["Ge", 0.4985, 0.0017, 0.0896], ["Ge", 0.7518, 0.2571, 0.0827], ["Ge", 0.4977, 0.5037, 0.084], ["Ge", 0.7518, 0.7473, 0.0869], ["Ge", 0.1093, 0.3596, 0.0392], ["Ge", 0.3745, 0.1272, 0.0475], ["Ge", 0.1255, 0.8691, 0.0424], ["Ge", 0.3732, 0.6311, 0.0396], ["Ge", 0.627, 0.3888, 0.0377], ["Ge", 0.8905, 0.1435, 0.0357], ["Ge", 0.6244, 0.8796, 0.048], ["Ge", 0.8832, 0.6203, 0.0464], ["Ge", 0.9395, 0.2548, 0.9665], ["Ge", 0.2669, 0.9849, 0.0035], ["Ge", 0.0189, 0.721, 0.0003], ["Ge", 0.2281, 0.5098, 0.0009], ["Ge", 0.5133, 0.232, 0.0021], ["Ge", 0.7381, 0.016, 0.0059], ["Ge", 0.4873, 0.7843, 0.0002], ["Ge", 0.767, 0.5134, 0.9955], ["O", 0.9735, 0.6335, 0.6842], ["Y", 0.0141, 0.3093, 0.6968], ["O", 0.5591, 0.0942, 0.5812], ["Y", 0.2358, 0.3159, 0.7605], ["O", 0.2035, 0.9583, 0.8478], ["O", 0.7287, 0.275, 0.5619], ["O", 0.9765, 0.5067, 0.4897], ["Y", 0.6625, 0.2159, 0.6202], ["Y", 0.3718, 0.2816, 0.6734], ["Y", 0.5449, 0.158, 0.7775], ["O", 0.4863, 0.8763, 0.6314], ["Y", 0.2987, 0.6229, 0.8464], ["O", 0.3549, 0.637, 0.6517], ["Y", 0.5417, 0.6787, 0.6416], ["O", 0.884, 0.5846, 0.5628], ["Y", 0.4681, 0.3279, 0.8911], ["Y", 0.6589, 0.9188, 0.5994], ["Y", 0.2839, 0.8788, 0.9089], ["Y", 0.7029, 0.6994, 0.7349], ["O", 0.7587, 0.9649, 0.543], ["O", 0.907, 0.7382, 0.8748], ["Y", 0.8327, 0.7842, 0.5347], ["O", 0.1459, 0.1656, 0.7276], ["O", 0.1113, 0.6882, 0.6104], ["Y", 0.7724, 0.9642, 0.7773], ["Y", 0.0478, 0.0965, 0.7872], ["Y", 0.5388, 0.6108, 0.9129], ["O", 0.4209, 0.733, 0.7958], ["O", 0.1562, 0.7384, 0.8909], ["O", 0.5885, 0.4327, 0.9262], ["Y", 0.0105, 0.7811, 0.7251], ["O", 0.7056, 0.5935, 0.6655], ["O", 0.6376, 0.3291, 0.7669], ["O", 0.9236, 0.9787, 0.8251], ["Y", 0.3267, 0.115, 0.8476], ["O", 0.4119, 0.2712, 0.7409], ["O", 0.368, 0.8782, 0.9794], ["O", 0.9925, 0.156, 0.6533], ["O", 0.6597, 0.6932, 0.8732], ["O", 0.3312, 0.8787, 0.7213], ["O", 0.0278, 0.804, 0.5393], ["Y", 0.8724, 0.628, 0.6304], ["Y", 0.1524, 0.5598, 0.6649], ["Y", 0.0208, 0.6111, 0.9065], ["O", 0.3011, 0.4384, 0.9607], ["O", 0.9367, 0.2321, 0.8336], ["Y", 0.2992, 0.7707, 0.6035], ["Y", 0.8552, 0.4036, 0.533], ["O", 0.5827, 0.7431, 0.5724], ["Y", 0.4865, 0.4379, 0.7915], ["O", 0.8568, 0.2027, 0.9241], ["O", 0.4569, 0.5027, 0.8585], ["O", 0.856, 0.3961, 0.9708], ["O", 0.5686, 0.7647, 0.9554], ["O", 0.4226, 0.0074, 0.8942], ["Y", 0.1954, 0.0033, 0.6942], ["O", 0.8247, 0.3282, 0.7075], ["O", 0.0068, 0.3133, 0.5493], ["O", 0.4492, 0.2627, 0.827], ["O", 0.0714, 0.9946, 0.4752], ["O", 0.0332, 0.3818, 0.7634], ["Y", 0.4983, 0.946, 0.6961], ["Y", 0.8686, 0.0344, 0.6869], ["Y", 0.801, 0.6333, 0.8278], ["O", 0.2803, 0.2258, 0.6132], ["Y", 0.8265, 0.2931, 0.7765], ["O", 0.8334, 0.2385, 0.4848], ["O", 0.8779, 0.8604, 0.4575], ["O", 0.841, 0.8113, 0.6055], ["O", 0.7184, 0.0479, 0.6456], ["O", 0.6836, 0.9467, 0.8781], ["O", 0.5451, 0.7579, 0.7025], ["O", 0.7437, 0.5964, 0.9509], ["O", 0.8274, 0.8561, 0.723], ["O", 0.1171, 0.6088, 0.9769], ["Y", 0.5467, 0.8364, 0.8404], ["O", 0.1391, 0.6458, 0.4587], ["O", 0.1759, 0.6498, 0.7251], ["Y", 0.0865, 0.6228, 0.5452], ["O", 0.6984, 0.7365, 0.4859], ["O", 0.3811, 0.3732, 0.4604], ["O", 0.0215, 0.9168, 0.6742], ["O", 0.6202, 0.1177, 0.9905], ["O", 0.2177, 0.932, 0.6271], ["Y", 0.7599, 0.3765, 0.909], ["O", 0.5148, 0.5348, 0.7332], ["Y", 0.0449, 0.826, 0.8375], ["O", 0.7487, 0.543, 0.7701], ["Y", 0.7693, 0.7902, 0.9224], ["O", 0.1134, 0.9306, 0.7586], ["O", 0.437, 0.0017, 0.8053], ["O", 0.1807, 0.2128, 0.8158], ["Y", 0.0911, 0.2447, 0.6045], ["O", 0.6901, 0.7933, 0.7949], ["O", 0.2193, 0.3903, 0.695], ["Y", 0.3653, 0.0525, 0.6025], ["O", 0.5573, 0.33, 0.6581], ["O", 0.3432, 0.9172, 0.5545], ["O", 0.3261, 0.8152, 0.4664], ["O", 0.2954, 0.4955, 0.7854], ["O", 0.7521, 0.9599, 0.9563], ["O", 0.0635, 0.304, 0.9366], ["Y", 0.0331, 0.9055, 0.6056], ["O", 0.3792, 0.0857, 0.6719], ["Y", 0.5854, 0.0583, 0.9226], ["Y", 0.202, 0.8822, 0.514], ["Y", 0.6667, 0.1159, 0.5233], ["O", 0.6426, 0.2163, 0.8897], ["O", 0.1855, 0.7257, 0.8071], ["O", 0.125, 0.5086, 0.8548], ["Y", 0.2435, 0.2478, 0.9546], ["O", 0.894, 0.1174, 0.747], ["O", 0.7203, 0.1336, 0.8076], ["O", 0.2598, 0.7017, 0.5419], ["O", 0.4464, 0.2211, 0.953], ["O", 0.6394, 0.1329, 0.4537], ["Y", 0.0975, 0.5616, 0.7814], ["O", 0.5338, 0.9599, 0.4908], ["O", 0.4974, 0.5861, 0.4829], ["Y", 0.3755, 0.6654, 0.7312], ["O", 0.8716, 0.488, 0.8713], ["O", 0.4089, 0.7475, 0.8843], ["O", 0.1933, 0.2222, 0.4834], ["Y", 0.0871, 0.3216, 0.8634], ["O", 0.9471, 0.7553, 0.9548], ["O", 0.2717, 0.2615, 0.8917], ["O", 0.2132, 0.0452, 0.9574], ["O", 0.0755, 0.0643, 0.5645], ["O", 0.0389, 0.4144, 0.6383], ["Y", 0.2903, 0.8796, 0.7873], ["Y", 0.0319, 0.1609, 0.5087], ["Y", 0.4957, 0.7622, 0.5109], ["O", 0.6265, 0.026, 0.7364], ["Y", 0.8124, 0.1038, 0.864], ["Y", 0.6596, 0.4248, 0.7073], ["O", 0.9567, 0.6999, 0.7884]]}, "structure_after_r2scan": {"lattice_angstrom": [[11.361, 0.0, 0.0], [0.0, 11.361, 0.0], [0.0, 0.0, 32.641]], "sites_fractional": [["Ge", 0.9886, 0.9546, 0.4317], ["Ge", 0.2688, 0.2759, 0.4399], ["Ge", 0.0292, 0.5375, 0.4398], ["Ge", 0.2483, 0.7303, 0.4287], ["Ge", 0.5296, 0.0164, 0.4391], ["Ge", 0.7566, 0.2291, 0.4345], ["Ge", 0.474, 0.491, 0.4411], ["Ge", 0.7598, 0.7702, 0.436], ["Ge", 0.1294, 0.3835, 0.3958], ["Ge", 0.3767, 0.1273, 0.3984], ["Ge", 0.1293, 0.862, 0.3867], ["Ge", 0.3797, 0.6115, 0.3884], ["Ge", 0.63, 0.3808, 0.3992], ["Ge", 0.885, 0.1131, 0.3911], ["Ge", 0.6262, 0.8793, 0.3914], ["Ge", 0.8762, 0.6269, 0.3952], ["Ge", 0.0049, 0.2535, 0.3501], ["Ge", 0.254, 0.004, 0.3497], ["Ge", 0.9952, 0.7447, 0.3465], ["Ge", 0.2466, 0.4971, 0.3465], ["Ge", 0.5034, 0.2514, 0.3521], ["Ge", 0.7513, 0.9998, 0.3469], ["Ge", 0.5009, 0.7501, 0.3484], ["Ge", 0.7508, 0.5002, 0.3506], ["Ge", 0.125, 0.125, 0.3045], ["Ge", 0.375, 0.375, 0.3045], ["Ge", 0.125, 0.625, 0.3045], ["Ge", 0.375, 0.875, 0.3045], ["Ge", 0.625, 0.125, 0.3045], ["Ge", 0.875, 0.375, 0.3045], ["Ge", 0.625, 0.625, 0.3045], ["Ge", 0.875, 0.875, 0.3045], ["Ge", 0.0, 0.0, 0.261], ["Ge", 0.25, 0.25, 0.261], ["Ge", 0.0, 0.5, 0.261], ["Ge", 0.25, 0.75, 0.261], ["Ge", 0.5, 0.0, 0.261], ["Ge", 0.75, 0.25, 0.261], ["Ge", 0.5, 0.5, 0.261], ["Ge", 0.75, 0.75, 0.261], ["Ge", 0.125, 0.375, 0.2175], ["Ge", 0.375, 0.125, 0.2175], ["Ge", 0.125, 0.875, 0.2175], ["Ge", 0.375, 0.625, 0.2175], ["Ge", 0.625, 0.375, 0.2175], ["Ge", 0.875, 0.125, 0.2175], ["Ge", 0.625, 0.875, 0.2175], ["Ge", 0.875, 0.625, 0.2175], ["Ge", 0.0, 0.25, 0.174], ["Ge", 0.25, 0.0, 0.174], ["Ge", 0.0, 0.75, 0.174], ["Ge", 0.25, 0.5, 0.174], ["Ge", 0.5, 0.25, 0.174], ["Ge", 0.75, 0.0, 0.174], ["Ge", 0.5, 0.75, 0.174], ["Ge", 0.75, 0.5, 0.174], ["Ge", 0.125, 0.125, 0.1305], ["Ge", 0.375, 0.375, 0.1305], ["Ge", 0.125, 0.625, 0.1305], ["Ge", 0.375, 0.875, 0.1305], ["Ge", 0.625, 0.125, 0.1305], ["Ge", 0.875, 0.375, 0.1305], ["Ge", 0.625, 0.625, 0.1305], ["Ge", 0.875, 0.875, 0.1305], ["Ge", 0.0015, 0.0036, 0.0834], ["Ge", 0.2432, 0.2568, 0.0867], ["Ge", 0.0051, 0.492, 0.0875], ["Ge", 0.2515, 0.7491, 0.0866], ["Ge", 0.4988, 0.0016, 0.0896], ["Ge", 0.7518, 0.2572, 0.0825], ["Ge", 0.4974, 0.5035, 0.0842], ["Ge", 0.7507, 0.748, 0.0875], ["Ge", 0.1061, 0.3588, 0.0392], ["Ge", 0.3732, 0.1269, 0.0471], ["Ge", 0.1253, 0.8689, 0.0418], ["Ge", 0.3716, 0.6292, 0.0392], ["Ge", 0.6261, 0.3882, 0.0371], ["Ge", 0.8871, 0.1399, 0.0353], ["Ge", 0.6232, 0.878, 0.0474], ["Ge", 0.8815, 0.6215, 0.0465], ["Ge", 0.9392, 0.254, 0.9669], ["Ge", 0.2682, 0.9834, 0.003], ["Ge", 0.0173, 0.7197, 0.9999], ["Ge", 0.2248, 0.5075, 0.0015], ["Ge", 0.5127, 0.23, 0.0019], ["Ge", 0.7347, 0.0144, 0.0056], ["Ge", 0.4868, 0.7826, 0.0001], ["Ge", 0.7694, 0.5118, 0.9953], ["O", 0.9695, 0.6314, 0.6835], ["Y", 0.0108, 0.3066, 0.6959], ["O", 0.5561, 0.0938, 0.5805], ["Y", 0.2323, 0.3145, 0.7595], ["O", 0.2018, 0.9554, 0.847], ["O", 0.7266, 0.2748, 0.5609], ["O", 0.9754, 0.5072, 0.4891], ["Y", 0.6602, 0.2159, 0.6192], ["Y", 0.3685, 0.2797, 0.6726], ["Y", 0.5423, 0.1566, 0.7763], ["O", 0.4825, 0.8758, 0.6308], ["Y", 0.2954, 0.6214, 0.8457], ["O", 0.3521, 0.6359, 0.6504], ["Y", 0.5385, 0.6779, 0.6403], ["O", 0.8805, 0.5843, 0.5622], ["Y", 0.4677, 0.3252, 0.8899], ["Y", 0.6551, 0.9195, 0.5985], ["Y", 0.2817, 0.8772, 0.9081], ["Y", 0.6991, 0.6981, 0.7341], ["O", 0.7541, 0.9644, 0.5421], ["O", 0.9046, 0.737, 0.8741], ["Y", 0.8288, 0.7837, 0.5343], ["O", 0.1429, 0.1642, 0.7269], ["O", 0.1065, 0.6865, 0.61], ["Y", 0.769, 0.9624, 0.7768], ["Y", 0.0442, 0.0955, 0.7865], ["Y", 0.5358, 0.6086, 0.9117], ["O", 0.4175, 0.7319, 0.7949], ["O", 0.1538, 0.7363, 0.8902], ["O", 0.5873, 0.431, 0.9252], ["Y", 0.0074, 0.7792, 0.7244], ["O", 0.7021, 0.5939, 0.6645], ["O", 0.6348, 0.3283, 0.766], ["O", 0.9205, 0.9777, 0.8242], ["Y", 0.3241, 0.113, 0.8465], ["O", 0.4091, 0.2715, 0.7401], ["O", 0.3698, 0.878, 0.979], ["O", 0.9898, 0.1526, 0.6526], ["O", 0.657, 0.6927, 0.8727], ["O", 0.3272, 0.8759, 0.7204], ["O", 0.0234, 0.8033, 0.5389], ["Y", 0.8688, 0.6298, 0.6298], ["Y", 0.1479, 0.5577, 0.6643], ["Y", 0.0173, 0.6103, 0.9058], ["O", 0.296, 0.4361, 0.961], ["O", 0.9332, 0.2313, 0.8331], ["Y", 0.2945, 0.7694, 0.6028], ["Y", 0.8532, 0.4033, 0.5324], ["O", 0.5818, 0.743, 0.5713], ["Y", 0.4834, 0.4363, 0.7904], ["O", 0.8544, 0.1993, 0.9255], ["O", 0.4539, 0.5005, 0.8577], ["O", 0.8573, 0.3944, 0.9709], ["O", 0.5668, 0.7596, 0.9552], ["O", 0.4203, 0.0064, 0.8932], ["Y", 0.1912, 0.0017, 0.6934], ["O", 0.8211, 0.3262, 0.7065], ["O", 0.0039, 0.3119, 0.5484], ["O", 0.4471, 0.2606, 0.8259], ["O", 0.0715, 0.994, 0.4749], ["O", 0.0307, 0.3798, 0.7622], ["Y", 0.4938, 0.9438, 0.6957], ["Y", 0.8645, 0.0322, 0.6862], ["Y", 0.7974, 0.6328, 0.8271], ["O", 0.2763, 0.223, 0.613], ["Y", 0.823, 0.2905, 0.7754], ["O", 0.8311, 0.2404, 0.4834], ["O", 0.8773, 0.8638, 0.4562], ["O", 0.8368, 0.8123, 0.6047], ["O", 0.7176, 0.0484, 0.644], ["O", 0.6812, 0.9449, 0.8775], ["O", 0.5414, 0.7562, 0.7014], ["O", 0.7469, 0.5925, 0.9503], ["O", 0.8241, 0.8545, 0.7222], ["O", 0.1133, 0.6058, 0.9772], ["Y", 0.5432, 0.8346, 0.8396], ["O", 0.1368, 0.6472, 0.4573], ["O", 0.1723, 0.6482, 0.7242], ["Y", 0.0819, 0.6216, 0.545], ["O", 0.6977, 0.7389, 0.4845], ["O", 0.3795, 0.375, 0.4589], ["O", 0.018, 0.9139, 0.6734], ["O", 0.6184, 0.1166, 0.9896], ["O", 0.2137, 0.931, 0.6264], ["Y", 0.7592, 0.3744, 0.909], ["O", 0.5121, 0.5336, 0.7322], ["Y", 0.0417, 0.8245, 0.8366], ["O", 0.7443, 0.5426, 0.7696], ["Y", 0.7671, 0.7883, 0.9217], ["O", 0.1096, 0.9293, 0.7579], ["O", 0.4336, 0.0004, 0.8039], ["O", 0.1775, 0.2116, 0.8151], ["Y", 0.0877, 0.2418, 0.6036], ["O", 0.6867, 0.7914, 0.7943], ["O", 0.2164, 0.3889, 0.6944], ["Y", 0.3624, 0.0503, 0.6022], ["O", 0.5543, 0.3274, 0.6572], ["O", 0.3403, 0.915, 0.5539], ["O", 0.3244, 0.8132, 0.4662], ["O", 0.2916, 0.4945, 0.7846], ["O", 0.7477, 0.9568, 0.9562], ["O", 0.062, 0.2991, 0.9363], ["Y", 0.0291, 0.9063, 0.6048], ["O", 0.3749, 0.0836, 0.6716], ["Y", 0.5829, 0.055, 0.9221], ["Y", 0.1999, 0.8787, 0.5132], ["Y", 0.6633, 0.1159, 0.5226], ["O", 0.6416, 0.2133, 0.8893], ["O", 0.182, 0.7238, 0.8061], ["O", 0.1212, 0.5076, 0.8539], ["Y", 0.2437, 0.2451, 0.9538], ["O", 0.8907, 0.1155, 0.7462], ["O", 0.7172, 0.1319, 0.8067], ["O", 0.2544, 0.7002, 0.5417], ["O", 0.446, 0.2215, 0.9526], ["O", 0.6356, 0.1357, 0.4529], ["Y", 0.0946, 0.5599, 0.7807], ["O", 0.5312, 0.9612, 0.4893], ["O", 0.4952, 0.5877, 0.4813], ["Y", 0.3724, 0.6637, 0.7299], ["O", 0.8684, 0.4874, 0.8711], ["O", 0.4059, 0.7458, 0.8835], ["O", 0.1911, 0.2251, 0.482], ["Y", 0.0844, 0.3206, 0.8625], ["O", 0.9458, 0.7543, 0.9544], ["O", 0.2705, 0.2589, 0.8911], ["O", 0.2141, 0.0431, 0.9569], ["O", 0.0713, 0.0651, 0.5637], ["O", 0.0362, 0.4109, 0.6375], ["Y", 0.2869, 0.8775, 0.7864], ["Y", 0.0304, 0.1612, 0.5075], ["Y", 0.4957, 0.7635, 0.5098], ["O", 0.6243, 0.0242, 0.7352], ["Y", 0.8094, 0.1031, 0.8635], ["Y", 0.6561, 0.4238, 0.7062], ["O", 0.9533, 0.6983, 0.7877]]}, "definitions": "The barrier for holes is the channel's valence edge less the insulator's, and that for electrons is the insulator's conduction edge less the channel's. By our own rule, the glass's valence edge passes over one filled level for every 20 anions, which in oxides usually puts it 0.2 to 0.7 eV under the highest, and with nitrogen can put it further. Its conduction edge passes over up to as many empty levels that are spread over fewer than ten atoms.", "run_times": ["r²SCAN and HSE06 on the channel's crystal in our DFT code (8 atoms): 44 s on 16 vCPUs (Intel Xeon).", "melt, quench and vibrations of the glass with PET-MAD, 6 runs (100 atoms): 794 to 1,457 s each on 4 vCPUs (AMD EPYC, Intel Xeon).", "r²SCAN relaxation of the glass in our DFT code, 6 runs (100 atoms): 71 to 793 s each on 16 vCPUs (AMD EPYC, Intel Xeon).", "levels of the glass in our DFT code, once with HSE06 and twice with dielectric-dependent PBE0, 6 runs (100 atoms): 268 to 374 s each on 16 vCPUs (AMD EPYC, Intel Xeon).", "melt and quench of the insulator on the channel with PET-MAD, 10 runs (224 atoms): 803 to 1,233 s each on 16 vCPUs (AMD EPYC, Intel Xeon).", "r²SCAN relaxation of the stack in our DFT code, 10 runs (224 atoms): 229 to 606 s each on 16 vCPUs (AMD EPYC, Intel Xeon)."]}